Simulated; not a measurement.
{"formula": "In3GaP4", "space_group": "P-43m", "property": "point defect", "of": {"defect": "interstitial H"}, "method": {"name": "DD-RSH-CAM supercell at one k-point, with the atoms held where r²SCAN left them after a search in PBEsol, and corrected for its size", "program": "VASP 6.6.1, with our DFT code for the band gap and the permittivities, and pydefect 0.10.1 for the correction", "known_error": "Hydrogen's levels were 0.13 eV from measured ones on average in eight semiconductors."}, "notes": ["Charges from +1 to −1 were calculated, in a supercell of 48 atoms whose images lie 10.0 Å apart. There, at one mean-value k-point, away from Γ, VASP relaxed eleven defect structures with PBEsol, and then, with r²SCAN, the best at each charge that the defect held. A relaxation stops, often at its first step in the second functional, once it is predicted to gain under 4 meV more in the first or 8 meV in the second, and that gain is counted. One that runs out of steps may have up to 50 meV left. The size correction (after Kumagai and Oba) uses a static permittivity of 12.5.", "VASP then ran DD-RSH-CAM on four of the defect's structures and on the perfect cell, with the atoms held. Those are the states that were stable in r²SCAN or might become so, and the hybrid hasn't tested any other charge. The valence-band top is the perfect cell's highest level, moved by r²SCAN's step from its k-point to the true top, and the gap of 1.6 eV is DD-RSH-CAM's by our DFT code. DD-RSH-CAM's share of exact exchange falls from 100% at short range to 10% at long range, which is the inverse of the crystal's electronic permittivity, and is half way between at 0.4 Å.", "Only its likeliest places were calculated, so a lower one may have been missed. Only the nearest neighbours are listed, so longer bonds may be left out.", "The remaining notes are on the crystal's structure and ground state.", "The gap in r²SCAN is typically 20 to 30% too narrow, by our tests."], "values": {"host_band_gap_eV": 1.62, "stable_charges": [1, -1], "transition_levels": [{"charges": "+1/-1", "above_valence_band_eV": 1.37, "below_conduction_band_eV": 0.25}]}, "structure": {"cell": {"a": 5.792}, "sites": [["In", "3c", 0, 0.5, 0.5], ["Ga", "1a", 0, 0, 0], ["P", "4e", 0.2388, 0.2388, 0.2388]], "relaxed_in": "r²SCAN", "starting_structure": "a calculated one from the Alexandria database"}, "ground_state": {"method": "r²SCAN", "program": "our DFT code", "energy_above_hull_meV_per_atom": 19, "magnetic_order": "none"}, "notes_on_the_results": {"notes": ["As the Fermi level rises through the gap, the defect's charge goes from +1 to −1. (+1/−1) lies 1.37 eV above the valence-band top and 0.25 eV below the conduction-band bottom. It takes more than one electron at once (negative U), and there the charge 0 lies 0.24 eV higher by a hydrogen-like estimate.", "Counting from the valence-band top, the study from r²SCAN's energies, in HSE06's gap of 1.6 eV, has (+1/−1) at 1.26 eV. That puts (+1/−1) 0.31 eV below HSE06's conduction-band bottom.", "At a charge of +1, it has 1 P at 1.41 Å. At a charge of −1, it has 1 Ga at 1.67 Å."]}, "run_times": {"this_property": ["Our DFT code, r²SCAN DFPT permittivity and Born charges with their ground state (8 atoms, 108 k-points, 500-point k-mesh for the density and further k-points of its own for the field's response): 40 s on 4 vCPUs (AMD EPYC).", "Our DFT code, RPA@r²SCAN dielectric matrix at one q-point with its ground state (8 atoms, 4 k-points, 811 empty bands, 150 eV screening cutoff): 13 s on 16 vCPUs (AMD EPYC).", "Our DFT code, DD-RSH-CAM single point (8 atoms, 5×5×5 k-mesh): 34 s on 16 vCPUs (AMD EPYC).", "Our DFT code, DD-RSH-CAM's screened stand-in single point with band energies (8 atoms, 5×5×5 k-mesh, bands at 2 k-points): 42 s on 16 vCPUs (AMD EPYC).", "Our DFT code, r²SCAN single point (8 atoms, 54 k-points): 4 s on 4 vCPUs (Intel Xeon 6975P-C).", "Our DFT code, HSE06 single point with band energies (8 atoms, 5×5×5 k-mesh, bands at 2 k-points): 37 s on 16 vCPUs (AMD EPYC).", "Our DFT code, r²SCAN single point with band energies (8 atoms, 5×5×5 k-mesh, bands at 4 k-points): 7 s on 4 vCPUs (AMD EPYC).", "Our DFT code, r²SCAN DFPT Γ-point phonons, permittivity and Born charges with their ground state (8 atoms, 108 k-points, 500-point k-mesh for the density and further k-points of its own for the field's response): 28 s on 16 vCPUs (AMD EPYC).", "pydefect, finite-size charge corrections, 17 runs: 2 to 3 s each on 4 vCPUs (AMD EPYC), summing to 36 s.", "Its runs, timed or not, include those on the perfect crystal, and the semilocal search for the defect's structures."]}}